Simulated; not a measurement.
{"material": "amorphous Zn₄₉Zr₂₈Ga₁₆Sn₇ oxide", "nominal_atomic_percent": {"Ga": 6.58, "O": 58.85, "Sn": 2.88, "Zn": 20.16, "Zr": 11.52}, "how_its_cells_were_made": "The learned potential PET-MAD-S 1.6 cooled 6 melts of about 100 atoms (starting temperature 3100 to 3800 K) at 68 to 83 K/ps, with its pressure corrected to DFT's, to 45% of their starting temperature, and then to 300 K in a few ps. VASP, in r²SCAN+rVV10 without spin, then relaxed each glass's atoms and volume at 0 K. Springs kept the hot anions from pairing. So fast a quench leaves more disorder than a real glass has, and the composition may really crystallise or unmix.", "cell": "Number 6 of 6. One cell's values scatter about the glass's.", "atoms_in_the_cell": {"Ga": 8, "O": 61, "Sn": 2, "Zn": 21, "Zr": 12}, "structure": {"method": "A learned potential's quench, last relaxed in r²SCAN+rVV10 by our DFT code.", "cubic_cell_side_angstrom": 10.905, "positions_angstrom": {"Ga": [[6.81, 9.75, 7.7], [2.88, 3.72, 4.45], [3.44, 0.64, 9.57], [0.34, 5.47, 0.43], [4.61, 5.68, 10.39], [0.73, 5.59, 3.53], [4.42, 7.63, 8.16], [6.76, 7.43, 2.67]], "O": [[1.2, 10.58, 6.13], [5.44, 7.98, 4.75], [10.38, 0.8, 9.16], [2.89, 8.69, 5.33], [1.36, 3.98, 0.05], [9.95, 5.48, 4.17], [7.59, 2.35, 6.25], [9.48, 2.94, 3.48], [9.69, 4.56, 0.96], [7.91, 6.42, 1.53], [6.87, 3.82, 3.36], [2.41, 10.26, 8.62], [1.47, 3.94, 3.27], [4.3, 4.48, 0.89], [6.11, 8.48, 0.91], [6.43, 0.68, 7.83], [4.91, 9.26, 7.42], [8.19, 0.73, 2.53], [0.25, 5.33, 7.42], [7.45, 9.09, 3.11], [3.85, 1.18, 7.6], [5.15, 6.52, 2.47], [10.77, 8.8, 8.98], [3.07, 8.19, 2.46], [4.67, 10.58, 2.29], [9.02, 6.37, 9.76], [1.48, 2.51, 8.42], [4.09, 2.78, 3.33], [1.63, 0.97, 3.14], [5.41, 6.37, 7.25], [0.09, 9.73, 2.54], [3.55, 4.9, 8.99], [9.59, 10.74, 4.86], [7.12, 3.35, 8.8], [7.32, 3.33, 0.72], [0.97, 6.58, 10.0], [2.53, 7.52, 7.82], [4.29, 2.38, 9.81], [8.78, 9.25, 0.33], [1.78, 6.49, 4.67], [6.69, 0.58, 4.68], [6.43, 5.79, 10.11], [10.35, 7.74, 6.48], [9.58, 3.26, 9.33], [0.67, 6.48, 1.92], [2.26, 3.44, 6.12], [7.64, 0.99, 10.24], [10.56, 1.6, 1.06], [6.93, 8.77, 9.23], [4.04, 5.17, 4.32], [7.52, 8.72, 6.27], [10.04, 2.04, 6.62], [7.98, 5.61, 6.79], [8.65, 10.5, 7.78], [2.05, 9.36, 0.42], [7.49, 6.34, 4.07], [2.17, 1.28, 10.89], [5.04, 3.44, 6.68], [4.64, 10.43, 10.41], [4.02, 7.48, 10.06], [4.14, 0.45, 5.21]], "Sn": [[5.14, 4.48, 2.74], [6.78, 6.88, 5.84]], "Zn": [[10.23, 6.97, 8.4], [0.57, 10.66, 4.28], [0.47, 0.74, 7.49], [1.33, 7.73, 6.11], [9.75, 5.88, 6.02], [9.08, 9.81, 2.25], [0.33, 2.48, 2.73], [9.46, 10.07, 9.63], [6.59, 10.31, 10.46], [6.55, 9.59, 4.77], [0.38, 3.48, 6.9], [6.45, 0.06, 2.62], [3.56, 0.87, 3.37], [3.07, 3.09, 0.35], [1.17, 0.15, 1.35], [1.85, 5.68, 8.48], [6.15, 2.35, 10.25], [8.56, 1.78, 0.99], [1.17, 8.29, 1.97], [9.48, 9.44, 6.32], [6.43, 4.58, 7.5]], "Zr": [[5.62, 1.55, 6.23], [7.69, 7.59, 10.69], [8.53, 4.81, 2.84], [3.39, 3.16, 7.87], [1.69, 8.53, 9.52], [3.66, 7.23, 4.08], [3.18, 10.24, 6.59], [8.19, 4.5, 10.25], [8.47, 1.74, 8.11], [0.33, 2.37, 10.19], [4.21, 9.07, 0.97], [8.62, 1.55, 4.65]]}}, "density": {"method": "The volume that VASP's r²SCAN+rVV10 gave after the learned potential's quench.", "known_error": "It was 4% from the measured density (root mean square) in 45 oxide glasses and dense films.", "g_per_cm3": 5.43}, "thermal_conductivity": {"method": "Calculated by the harmonic theory of Allen and Feldman, in r²SCAN+rVV10 without spin, by our plane-wave PAW DFT code. That relaxed the cell's atoms again at its volume, to 0.003 eV/Å, and found its force constants by perturbation theory, at 500 eV and Γ. They were interpolated to 4×4×4 wavevectors, with the long-ranged forces of the Born charges. A mode's diffusivity sums its couplings to the others by the heat flux, and we gave that sum's delta function a Gaussian's standard deviation of 0.97 meV, which is four spacings of the lower half of the modes. The modes have Bose–Einstein statistics, and the structure is frozen at every temperature. Anharmonicity, the long free paths of sound waves, any electrons' heat and a film's interfaces are left out.", "known_error": "It usually reads low, and it failed its check on films. For about 55 bulk oxide glasses at room temperature, it gave a median 0.8 of the measured value, and 0.65 to 1.1 for eight in ten. About a quarter of those were measured as diffusivities, which we multiplied by our own heat capacities. For 19 oxide and nitride films the median was 0.8 too, but that range was 0.5 to 1.6, and it predicted the changes between one laboratory's films no better than assuming none. In–Zn and In–Ga–Zn oxides read 0.45 to 0.75, and no oxide of Hf or Zr could be checked. Other temperatures are nearly unchecked, and the cold values can be much lower still, as Si₃N₄'s was at 100 K.", "at_300_k_w_per_m_k": 0.882, "along_x_y_and_z_at_300_k_w_per_m_k": [0.911, 0.887, 0.847], "by_temperature_w_per_m_k": {"100 K": 0.487, "150 K": 0.648, "200 K": 0.756, "250 K": 0.83, "300 K": 0.882, "400 K": 0.944, "500 K": 0.978, "600 K": 0.999}}, "dielectric_response": {"method": "Perturbation theory in r²SCAN+rVV10 by our DFT code, on a shifted 2×2×2 mesh, with the ions' part from the harmonic modes at Γ. One soft mode can dominate that part in a cell.", "known_error": "These weren't themselves checked against measurements. In 356 oxide cells both constants were a median 2% above those of a method in VASP, whose static constant erred by about 25% against measured oxides. That one was 1.6 to 1.8 times too high for five of nine films with much La or Zr, and only 0.4 to 0.6 of the four highest measured constants, those of Nb₂O₅, SrTa₂O₆, LaLuO₃ and a bismuth borate.", "electronic_dielectric_constant": 4.1, "static_dielectric_constant": 15.5, "mean_born_charges_e": {"Ga": 3.02, "O": -2.23, "Sn": 3.83, "Zn": 2.14, "Zr": 4.94}}, "run_times": ["r²SCAN+rVV10 relaxation, perturbation theory with a field and Allen–Feldman sums in our DFT code (104 atoms): 698 s on 16 vCPUs (AMD EPYC)."]}